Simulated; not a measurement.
{"formula": "SrPd2GaSb", "space_group": "P4/nmm", "property": "relaxed structure and formation energy", "method": {"name": "r²SCAN", "program": "dft", "known_error": "On compounds other than oxides and halides in our tests, it missed measured formation enthalpies by 0.06 eV per atom and volumes by 1.6% on average. Its competing phases and elements may have used any of our builds. Put on one zero, their energies agreed within 0.13 meV per atom in nine of ten, but about one magnetic run in fifty ended in another state."}, "notes": ["A learned potential took the relaxation's first steps, and DFT finished it. No distortion of lower symmetry was looked for, except any that an order of spins or orbitals brings, so the crystal may be unstable against one.", "The values with spin–orbit coupling rest on a further run, with no atom moved. All the others leave it out.", "The hull is built from a list of measured and predicted phases of these elements, in the same method. Most of those were relaxed by a learned potential and then loosely by DFT, which in a few left the potential's cell as it was.", "In our tests the cohesive energies of 22 transition metals missed by 0.4 eV per atom on average, and a compound carries its elements' errors in proportion.", "The states at the Fermi level are averaged over about 0.1 eV.", "A label such as Pd1 counts that element's sites, in the structure's order.", "Our list of phases has no other structure of this formula, so none was compared."], "values": {"formation_energy_eV_per_atom": -0.811, "energy_above_hull_meV_per_atom": 59, "cohesive_energy_eV_per_atom": 3.89, "band_gap_eV": 0.0, "states_at_fermi_level_per_eV_per_atom": 0.59, "unenhanced_sommerfeld_coefficient_mJ_per_K2_per_mol_of_atoms": 1.39, "density_g_per_cm3": 7.56, "volume_Å3_per_atom": 21.62, "magnetic_order": "none", "formation_energy_with_spin_orbit_eV_per_atom": -0.807, "band_gap_with_spin_orbit_eV": 0.0, "states_at_fermi_level_with_spin_orbit_per_eV_per_atom": 0.59, "dimensions_of_bonding": 3, "is_polar": false, "nearest_neighbours_Å": {"Pd–Ga": 2.53, "Pd–Sb": 2.66, "Sr–Sb": 3.42}, "neighbours": {"Sr": "4 Sb at 3.42 Å, 9 Pd (4 at 3.44, 4 at 3.58 and 1 at 3.68 Å) and 4 Ga at 3.46 Å [1 more Sb at 4.01 Å]", "Pd1": "4 Sb at 2.70 Å, 4 Pd at 3.23 Å and 4 Sr at 3.44 Å", "Pd2": "4 Ga at 2.53 Å, 1 Sb at 2.66 Å and 5 Sr (4 at 3.58 and 1 at 3.68 Å)", "Ga": "4 Pd at 2.53 Å, 4 Ga at 3.23 Å and 4 Sr at 3.46 Å", "Sb": "5 Pd (1 at 2.66 and 4 at 2.70 Å) and 4 Sr at 3.42 Å [1 more Sr at 4.01 Å]"}, "lowest_mixture_of_other_formulas": [{"formula": "SrPdSb", "space_group": "P-6m2", "share_of_atoms": 0.6, "formation_energy_eV_per_atom": -1.013, "structure_is_by_analogy": true}, {"formula": "PdGa", "space_group": "P2_13", "share_of_atoms": 0.4, "formation_energy_eV_per_atom": -0.656, "structure_is_from": "the Materials Project"}], "energy_above_that_mixture_meV_per_atom": 59}, "structure": {"origin_choice": 2, "cell": {"a": 4.572, "c": 10.345}, "sites": [["Sr", "2c", 0.25, 0.25, 0.2484], ["Pd", "2a", 0.75, 0.25, 0], ["Pd", "2c", 0.25, 0.25, 0.6039], ["Ga", "2b", 0.75, 0.25, 0.5], ["Sb", "2c", 0.25, 0.25, 0.8608]], "relaxed_in": "r²SCAN", "before_relaxation": {"source": "a calculated one from the Open Quantum Materials Database", "space_group": "P4/nmm", "origin_choice": 2, "cell": {"a": 4.577, "c": 10.566}, "sites": [["Sr", "2c", 0.25, 0.25, 0.2514], ["Pd", "2a", 0.75, 0.25, 0], ["Pd", "2c", 0.25, 0.25, 0.6102], ["Ga", "2b", 0.75, 0.25, 0.5], ["Sb", "2c", 0.25, 0.25, 0.8625]]}}, "notes_on_the_results": {"notes": ["The formation energy is relative to fcc Sr (ferromagnetic in r²SCAN, unlike the real metal; the moments lower that metal by about 8 meV per Sr atom), fcc Pd (ferromagnetic in r²SCAN, unlike the real metal; the moments lower that metal by about 10 meV per Pd atom), α-Ga and rhombohedral Sb.", "No lower state came from starting with parallel or opposed spins."]}, "run_times": {"relaxation_and_ground_state": ["The learned potential PET-MAD, first guess at the structure, which DFT may not use (10 atoms): 13 s on 4 vCPUs (AMD EPYC).", "r²SCAN single point, 8 runs: from 9 s (10 atoms, 144 k-points, light settings) to 30 s (20 atoms, 72 k-points, spin-polarised, light settings) on 4 vCPUs (AMD EPYC), summing to 2.3 min.", "r²SCAN single point, 2 runs (20 atoms, 72 k-points, spin-polarised, light settings): 17 to 18 s each on 16 vCPUs (AMD EPYC).", "r²SCAN relaxation, 2 runs (10 atoms): 13 s (192 k-points, 8 steps) and 22 s (432 k-points, 6 steps) on 16 vCPUs (AMD EPYC).", "r²SCAN single point with band energies (10 atoms, 196 k-points, bands at 121 k-points): 12 s on 16 vCPUs (AMD EPYC).", "r²SCAN single point with density of states (10 atoms, 147 k-points, 1,176-point k-mesh for the density of states): 11 s on 16 vCPUs (AMD EPYC).", "r²SCAN+SOC single point with density of states (10 atoms, 147 k-points, 1,176-point k-mesh for the density of states): 31 s on 16 vCPUs (AMD EPYC).", "Together these used 43 vCPU-minutes."]}}